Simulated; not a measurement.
{"formula": "Cu2SiTe3", "space_group": "Fdd2", "property": "Bader charges", "method": {"name": "r²SCAN+rVV10, with Bader's analysis of the density", "program": "our DFT code", "known_error": "In our tests on over 100 crystals, our DFT code's and VASP's mean charges of an element differed by 0.01 e in the median, and by about 0.3 e at most, in perchlorates, where our DFT code's match a calculation with all the electrons."}, "notes": ["A Bader charge is not an oxidation state: in a salt it's usually smaller, and in an alloy it also counts how the atoms share the space.", "Our own script averages the atoms' charges, and gives any maximum of the density on a bond between two like atoms of a non-metal or metalloid to those atoms.", "The values leave out spin–orbit coupling.", "The remaining notes are on the crystal's structure and ground state.", "The ground state's band edges weren't searched for again with spin–orbit coupling, so its gap with that may be too wide. The ground state's two gaps alone don't show whether spin–orbit coupling has inverted the bands.", "r²SCAN+rVV10 puts Cu's and Ag's filled d levels too high, so such a compound's gap is typically 0.6 to 1.1 eV too narrow, and can close.", "With spin–orbit coupling a gap in r²SCAN+rVV10 is usually too narrow, unless the bands are inverted, so it needn't be nearer the real one than the gap without."], "values": {"mean_charges_e": {"Cu": 0.2, "Si": 0.72, "Te": -0.37}, "mean_basin_volumes_Å3": {"Cu": 16.6, "Si": 17.7, "Te": 34.2}}, "structure": {"cell": {"a": 8.358, "b": 25.071, "c": 11.73}, "sites": [["Cu", "8a", 0, 0, 0], ["Cu", "8a", 0, 0, 0.4952], ["Cu", "16b", 0.0088, 0.1691, 0.4935], ["Si", "16b", 0.014, 0.3336, 0.4951], ["Te", "16b", 0.0009, 0.4158, 0.876], ["Te", "16b", 0.0014, 0.0817, 0.8664], ["Te", "16b", 0.003, 0.2477, 0.8701]], "relaxed_in": "r²SCAN+rVV10", "starting_structure": "a calculated one from the Alexandria database"}, "ground_state": {"method": "r²SCAN+rVV10", "program": "our DFT code", "energy_above_hull_meV_per_atom": 24, "magnetic_order": "none"}, "run_times": {"this_property": ["Our DFT code, r²SCAN+rVV10 single point with Bader charges (24 atoms, 75 k-points): 47 s on 16 vCPUs (AMD EPYC)."]}}